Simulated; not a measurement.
{"formula": "LaRh2", "space_group": "Fd-3m", "property": "surface energy and work function", "of": {"face": "(1 0 0)", "termination": "half a plane of La, with 2 Rh at 0.96 Å beneath it as cut"}, "method": {"name": "r²SCAN on a slab", "program": "dft", "known_error": "In our r²SCAN tests, work functions were 0.2 eV too low on average and up to 0.7 (37 faces of 16 crystals), and five elements' mean surface energies within 21% of measurement; compounds' are untested."}, "notes": ["The surface stress is rough: in our test on one face of a metal, it went from 0.8 to 1.9 N/m with the mesh and the thickness.", "The cut leaves half of one plane on each side, and a face that ends in a whole plane can have very different values.", "The cut breaks 34.2 La–Rh (3.17 Å), 13.7 Rh–Rh (2.71 Å) and 6.8 La–La (3.31 Å) bonds per nm², for the two new faces together.", "The slab is bare and stoichiometric. A learned potential (PET-OMat) chose its cut and starting positions, from which r²SCAN relaxed it. A reconstruction may have been missed, and no other thickness was tried."], "structure": {"origin_choice": 2, "cell": {"a": 7.651}, "sites": [["La", "8a", 0.125, 0.125, 0.125], ["Rh", "16d", 0.5, 0.5, 0.5]], "relaxed_in": "r²SCAN", "starting_structure": "a measured one from the Crystallography Open Database", "slab": {"atoms": 48, "thickness_A": 15.3, "surface_cell": {"a": 7.65, "b": 7.65, "gamma": 90.0}}}, "values": {"surface_energy_J_per_m2": 1.59, "work_function_eV": 3.26, "tensile_surface_stress_averaged_over_directions_N_per_m": 2.0, "outer_atoms_move_out_from_slab_middle_A": {"La": -0.24}}, "ground_state": {"method": "r²SCAN", "program": "dft", "energy_above_hull_meV_per_atom": 0, "magnetic_order": "none"}, "notes_on_the_results": {"notes": ["Another cut of this face gives 1.74 J/m², as the mean of its two sides.", "Another cut of this face gives 1.65 J/m²."]}, "run_times": {"this_property": ["The learned potential PET-OMat, first guess at the structure, which DFT may not use (6 atoms): 7 s on 4 vCPUs (Intel Xeon).", "The learned potential PET-OMat, screening and relaxations of candidate slabs, 3 runs (at most 112 atoms): from 64 s (1 face) to 3.7 min (7 faces) on 16 vCPUs (AMD EPYC), summing to 6.3 min.", "r²SCAN relaxation in a fixed cell, 8 runs (cell with vacuum): from 49 s (24 atoms, 49 k-points, 5 steps) to 3.8 min (48 atoms, 28 k-points, 8 steps) on 16 vCPUs, summing to 15 min.", "r²SCAN single point, 11 runs: from 37 s (24 atoms, 100 k-points, cell with vacuum) to 99 s (48 atoms, 60 k-points, cell with vacuum) on 16 vCPUs (Intel Xeon), summing to 13 min.", "r²SCAN single point, 3 runs (6 atoms): from 42 s (1,500 k-points) to 56 s (1,920 k-points) on 4 vCPUs (Intel Xeon), summing to 2.4 min.", "Together these used 9.4 vCPU-hours.", "These runs were for 8 cuts of its faces together."]}}